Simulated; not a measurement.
{"formula": "Ti4C2SbAs", "space_group": "P-6m2", "property": "Bader charges", "method": {"name": "r²SCAN, with Bader's analysis of the density", "program": "our DFT code", "known_error": "In our tests on over 100 crystals, our DFT code's and VASP's mean charges of an element differed by 0.01 e in the median, and by about 0.3 e at most, in perchlorates, where our DFT code's match a calculation with all the electrons."}, "notes": ["Sites are numbered by element in the order of the structure's list, and are given only where an element's atoms differ by 0.05 e or more.", "A Bader charge is not an oxidation state: in a salt it's usually smaller, and in an alloy it also counts how the atoms share the space.", "Our own script averages the atoms' charges, and gives any maximum of the density on a bond between two like atoms of a non-metal or metalloid to those atoms.", "Electrons between the atoms, as in an electride, count as an atom's unless the density has a maximum there.", "The values leave out spin–orbit coupling."], "structure": {"cell": {"a": 3.219, "c": 12.547}, "sites": [["Ti", "2g", 0, 0, 0.3541], ["Ti", "2h", "1/3", "2/3", 0.1768], ["C", "2i", "2/3", "1/3", 0.2635], ["Sb", "1a", 0, 0, 0], ["As", "1d", "1/3", "2/3", 0.5]], "relaxed_in": "r²SCAN", "starting_structure": "a calculated one from the Open Quantum Materials Database"}, "values": {"mean_charges_e": {"Ti": 1.55, "C": -2.05, "Sb": -0.9, "As": -1.19}, "charges_of_unlike_sites_e": {"Ti1": 1.59, "Ti2": 1.51}, "mean_basin_volumes_Å3": {"Ti": 9.3, "C": 14.0, "Sb": 26.0, "As": 21.2}}, "ground_state": {"method": "r²SCAN", "program": "our DFT code", "energy_above_hull_meV_per_atom": 22, "magnetic_order": "none"}, "run_times": {"this_property": ["Our DFT code, r²SCAN single point with Bader charges (8 atoms, 900 k-points): 26 s on 4 vCPUs (AMD EPYC)."]}}